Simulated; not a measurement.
{"formula": "HfSnO4", "space_group": "Cmmm", "property": "point defect", "of": {"defect": "Al on Sn's site"}, "method": {"name": "r²SCAN supercell at one k-point, searched from several starting structures in PBEsol, relaxed in VASP, given its energies by single points in our DFT code, corrected for its size, and set against HSE06's band edges", "program": "VASP 6.6.1 for the supercells' structures, with our DFT code for their energies, our DFT code for the band edges and the permittivity, and pydefect 0.10.1 for the correction", "known_error": "Twenty-four acceptors' levels were 0.26 eV from measured ones on average, and mostly too deep, and localised holes were up to 0.8 eV too deep; formation energies were 0.5 eV off for Schottky and Frenkel pairs, nearly all in halides, and a like calculation of neutral oxygen vacancies was 0.8 eV off. All those tests but the oxygen vacancies' had VASP's energies for the supercells, and not our DFT code's. The cells weren't relaxed again in our DFT code, which would usually change the energies only slightly. A capture's relaxation and emission peak are more sensitive to that."}, "notes": ["Charges from +3 to −1 were calculated, in a supercell of 72 atoms whose images lie 9.6 Å apart. There, at one mean-value k-point, away from Γ, VASP relaxed 16 defect structures with PBEsol, and then, with r²SCAN, the best at each charge that the defect held. A relaxation stops, often at its first step in the second functional, once it is predicted to gain under 4 meV more in the first or 8 meV in the second, and that gain is counted. One that runs out of steps may have up to 50 meV left. The size correction (after Kumagai and Oba) uses a static permittivity of 14.2 to 17.7 by axis.", "This Al has no valence electron left to give once the defect's charge is −1, so at +1 the further holes are on the host's atoms. Only the nearest neighbours are listed, so longer bonds may be left out. HSE06 often makes so wide a gap too narrow, by a few tenths of an eV or, in the widest, by over 2 eV, so levels may lie further from one edge or both than is given, and one just inside the true gap may be missed. The edges' error also passes into the formation energies of charged states, and of those with a shallow or localised carrier.", "The remaining notes are on the crystal's structure and ground state.", "The gap in r²SCAN is typically 20 to 30% too narrow, by our tests."], "structure": {"cell": {"a": 6.779, "b": 6.831, "c": 3.201}, "sites": [["Hf", "2a", 0, 0, 0], ["Sn", "2c", 0.5, 0, 0.5], ["O", "4h", 0.1957, 0, 0.5], ["O", "4i", 0, 0.3062, 0]], "relaxed_in": "r²SCAN", "starting_structure": "a calculated one, made by putting other elements into a structure from the Materials Project or the Crystallography Open Database and relaxing it with the learned potential PET-OMat"}, "values": {"host_band_gap_eV": 4.12, "stable_charges": null, "transition_levels": [{"charges": "+1/0", "above_valence_band_eV": null, "below_conduction_band_eV": null}, {"charges": "0/-1", "above_valence_band_eV": null, "below_conduction_band_eV": null}], "formation_energy_with_fermi_level_at_valence_band_top_eV": {"+1": null, "0": 2.29, "-1": 3.28}, "formation_energy_with_fermi_level_in_mid_gap_eV": 1.23, "growth_for_these_energies": {"favours_the_defect": "most", "chemical_potentials_from_elements_at_0_K_eV": {"Al": -6.62, "Sn": -3.41}, "in_equilibrium_with": ["the phases into which the crystal would decompose, in its place", "O₂ gas at 1000 K and 1 bar", "solid SnO₂ from the Materials Project", "solid Al₂O₃ from the Materials Project"]}, "unpaired_electrons": {"+1": null, "0": 1, "-1": 0}, "capture_of_a_carrier": {"charge_before": 0, "captures": "electron", "zero_phonon_line_eV": 3.13, "relaxation_energy_eV": 1.27, "mean_phonon_energy_meV": 54, "huang_rhys_factor": 23.8, "classical_barrier_to_nonradiative_capture_eV": 0.67, "emission_peak_if_radiative_eV": 1.85, "emission_width_at_300_K_eV": 0.7}}, "ground_state": {"method": "r²SCAN", "program": "our DFT code", "energy_above_hull_meV_per_atom": 26, "magnetic_order": "none"}, "notes_on_the_results": {"notes": ["Aligned by the mean electrostatic potential, HSE06's valence-band top lies 0.79 eV below r²SCAN's, and its conduction-band bottom 0.29 eV above r²SCAN's, whose gap is 3.04 eV with the supercell's settings. These values leave out spin–orbit coupling, which hardly changes the ground state's gap. Unless it is said below, a deep level stays put while those edges move, so its depth changes by that edge's shift.", "The formation energies and levels are from single points in our DFT code with r²SCAN, at the same k-point, on the structures that VASP relaxed: the perfect cell's and the defect's at charges of +2, +1, 0 and −1, and also as the trapped hole distorts it. The elements' energies are our DFT code's too, as the chemical potentials are. The structures, the spins, the orbitals that decide which states count and the relaxation that follows a capture are VASP's. So are r²SCAN's own gap and band edges above, and the energy by which the perfect crystal traps a carrier, which therefore compares only roughly with the energies here.", "The level (+1/0) isn't settled, since if the localised hole comes out too deep, it comes out too near the valence band. At the level (0/−1) the hole is localised on a single O (one with 1 Al, 1 Hf and 1 Sn neighbours). Its energy is taken from the orbital that it empties, in the distorted cell with that orbital filled, since r²SCAN would spread it out, and moves with the valence-band top from r²SCAN to HSE06.", "At a charge of −1, it has 6 O at 1.97 to 2.01 Å, where Sn had 6 O at 2.07 Å. At a charge of +1, it has 6 O at 1.83 to 2.05 Å, where Sn had 6 O at 2.07 Å, and lies 0.3 Å off the site, and one O atom has moved 1.0 Å off its site, and two O have formed a bond of 1.52 Å. At a charge of 0 the defect has the localised hole. 80% of its orbital is on one O. The O's bond to Al, of 1.97 Å, lengthens by 0.06 Å, its bond to Hf, of 2.07 Å, lengthens by 0.23 Å, and its bond to Sn, of 2.08 Å, lengthens by 0.12 Å.", "These energies put the crystal 26 meV per atom above its competing phases of other formulas, which is within the functional's error, so it is taken as level with them, which narrows the chemical potentials' range or fixes them.", "At a charge of 0 the defect can capture an electron from the conduction-band bottom, which frees 3.13 eV. The atoms then move, by 3.3 amu^½ Å in mass-weighted distance, and give 1.27 eV to phonons, so the emission peaks at 1.85 eV. Of that relaxation, 0.37 eV is the correction for the cell's size, mostly for the ions' polarisation beyond it. The motion and its forces are only those within the cell. By the forces that set off that motion, the phonons' mean energy is 54 meV, and so the Huang–Rhys factor is 24. That makes the band 0.62 eV wide at half its height in the cold, and 0.70 eV at 300 K. The two states' parabolas cross 0.67 eV up, which is the classical barrier to capture without light. Any error in HSE06's gap passes into these energies. Stiff modes rule the phonons' mean energy, so the Huang–Rhys factor is a lower bound. In our tests in GaN, this method's emission peaks were 0.15 to 0.9 eV too low.", "By this method a hole also traps itself in the perfect crystal, by 0.29 eV, so no more than the rest of its depth binds it to the defect.", "O₂ is taken as no richer than at 1000 K and 1 bar, and all else is at 0 K. With the Fermi level less than 0.83 eV below the conduction-band bottom its energy is below zero, so it would form until it had pushed the Fermi level back.", "With two or more holes, this defect may have a lower structure than the search found, since two O atoms can then bond, and not every pair was tried. So the values that this is likeliest to change aren't given, and the others are for the structures that were found."]}, "run_times": {"this_property": ["Our DFT code, r²SCAN single point, 7 runs: from 15 s (6 atoms, 128 k-points) to 38 s (72 atoms, 1 k-point, spin-polarised, charged cell) on 4 vCPUs, summing to 2.8 min.", "Our DFT code, HSE06 single point (6 atoms, 64 k-points): 5 s on 16 vCPUs (AMD EPYC).", "Our DFT code, r²SCAN single point with band energies, 2 runs (6 atoms, 250 k-points): 7 s (bands at 4 k-points) and 10 s (bands at 22 k-points) on 4 vCPUs (Intel Xeon).", "Our DFT code, r²SCAN DFPT Γ-point phonons, permittivity and Born charges with their ground state (6 atoms, 128 k-points, further k-points of its own for the field's response): 26 s on 4 vCPUs (Intel Xeon 6975P-C).", "pydefect, finite-size charge corrections, 24 runs: 2 to 4 s each on 4 vCPUs, summing to 60 s.", "Its runs, timed or not, include those on the perfect crystal, and any on an element, but not those behind its hull of competing phases."]}}